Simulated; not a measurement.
{"formula": "Nb2O5", "space_group": "C2/c", "property": "a dopant's or impurity's charge states, levels and formation energy", "of": {"defect": "interstitial Si"}, "series": ["Guests between the atoms in Nb2O5 (C2/c)", "Si between the atoms in different crystals"], "results": {"r²SCAN": {"method": {"name": "r²SCAN supercell at one k-point, searched from several starting structures in PBEsol, corrected for its size, and set against HSE06's band edges, with the energies of the states that are stable or nearly so from a larger supercell of 168 atoms", "program": "VASP 6.6.1 for the supercells and the alignment of the band edges, and our DFT code for the host's permittivities, gap in HSE06 and competing phases, with our own scripts for the search, the relaxations and the size correction", "known_error": "As it's run here, against 10 measured levels of interstitials (all in Si or Ge), this method was 0.08 eV off on average, or 7% of the gap (18% at worst), where guessing mid-gap is 27% off. Any that it didn't find in the gap (2) count as at its edge. That passed our mark. The tests of the method as it's run here weren't blind: the calculation, and our rules for which values count, were refined after results on those cases had been seen, though nothing was fitted to them. Formation energies were checked only for 8 interstitial 3d metals in Si, and were 0.43 eV (16%) from measured ones on average, and mostly too low.", "formation_energies": "They are VASP's, all raised by 0.22 eV, which is our DFT code's difference from it on single points at a charge of +4, each with its own elements. That is because VASP's PAW files here are lighter."}, "values": {"host_band_gap_in_HSE06_eV": 4.06, "stable_charges": [4, 3, 2], "further_charges_may_be_stable": true, "transition_levels": [{"charges": "+4/+3", "rests_on": "the carrier's orbital in the distorted cell without it, which avoids self-interaction", "above_valence_band_eV": 3.17, "below_conduction_band_eV": 0.89, "kind": "electron localised at the defect"}, {"charges": "+3/+2", "above_valence_band_eV": null, "below_conduction_band_eV": null}], "formation_energy_with_fermi_level_at_valence_band_top_eV": {"+4": -11.82, "+3": -8.66, "+2": null}, "formation_energy_with_fermi_level_in_mid_gap_eV": -3.7, "growth_for_these_energies": {"favours_the_defect": "most", "chemical_potentials_from_elements_at_0_K_eV": {"Si": -2.67}, "in_equilibrium_with": ["solid Nb₁₂O₂₉ from the Materials Project", "solid SiO₂ from the Materials Project"]}, "unpaired_electrons": {"+4": 0, "+3": 1}, "capture_of_a_carrier": {"charge_before": 3, "captures": "hole", "zero_phonon_line_eV": 3.17, "relaxation_energy_eV": 0.75, "mean_phonon_energy_meV": 80, "huang_rhys_factor": 9.4, "classical_barrier_to_nonradiative_capture_eV": 1.96, "emission_peak_if_radiative_eV": 2.42, "emission_width_at_300_K_eV": 0.6}}, "bader_charges": {"method": "Bader's partition of r²SCAN's density in our DFT code, on VASP's structures and spins, in units of e. They are usually much smaller than formal charges.", "by_the_cell's_charge": {"+4": {"guest": 3.34, "nearest_neighbours": [{"element": "O", "count": 6, "mean_charge": -1.36, "in_the_perfect_crystal": -1.12}]}}}, "second_code": {"method": "Our DFT code repeated the stable states in r²SCAN as single points on VASP's structures and spins, with its own PAW files and its own energies of the elements. It then searched each for a lower electronic state, with the spin free and the atoms held. The structures, the band edges, any change in a larger supercell and any hydrogen-like estimate are taken from the first calculation, so those aren't checked. For a localised carrier only the closed shell at its structure was repeated, since its energy is taken from that.", "levels_above_valence_band": {"(+4/+3)": {"VASP_eV": 3.17, "dft_eV": 3.22, "difference_as_percent_of_the_gap": 1.3}}, "formation_energy_from_the_elements_in_mid_gap": {"VASP_eV": -6.59, "dft_eV": -6.38, "difference_as_percent": 3.3}, "search_by_charge": {"+4": "It found no state more than 0.05 eV lower."}}}, "HSE06": {"method": {"name": "HSE06 supercell at one k-point, with the atoms relaxed from where r²SCAN left them after a search in PBEsol, and corrected for its size, with r²SCAN's changes of energy in a larger supercell of 168 atoms", "program": "Our DFT code, after the semilocal runs in VASP 6.6.1, with our own scripts for the search, the relaxations and the size correction", "known_error": "As it's run here, against 9 measured levels of interstitials (all in Si or Ge), this method was 0.13 eV off on average, or 12% of the gap (28% at worst), where guessing mid-gap is 26% off. Any that it didn't find in the gap (2) count as at its edge. That missed our pass mark, since it lacked over a fifth of the levels. It gave no value for 1 more. The tests of the method as it's run here weren't blind: the calculation, and our rules for which values count, were refined after results on those cases had been seen, though nothing was fitted to them."}, "values": {"host_band_gap_eV": 4.08, "stable_charges": null, "transition_levels": [{"charges": "+4/+3", "above_valence_band_eV": 3.29, "below_conduction_band_eV": 0.79}, {"charges": "+3/+2", "above_valence_band_eV": null, "below_conduction_band_eV": null}, {"charges": "+2/+1", "above_valence_band_eV": null, "below_conduction_band_eV": null}, {"charges": "+1/0", "above_valence_band_eV": null, "below_conduction_band_eV": null}]}}, "DD-RSH-CAM": {"method": {"name": "DD-RSH-CAM supercell at one k-point, with the atoms relaxed from where r²SCAN left them after a search in PBEsol, and corrected for its size, with r²SCAN's changes of energy in a larger supercell of 168 atoms", "program": "Our DFT code, after the semilocal runs in VASP 6.6.1, with our own scripts for the search, the relaxations and the size correction", "known_error": "As it's run here, against 9 measured levels of interstitials (all in Si or Ge), this method was 0.23 eV off on average, or 20% of the gap (54% at worst), and mostly too high, where guessing mid-gap is 26% off. Any that it didn't find in the gap (2) count as at its edge. That missed our pass mark, since it lacked over a fifth of the levels. It gave no value for 1 more. The tests of the method as it's run here weren't blind: the calculation, and our rules for which values count, were refined after results on those cases had been seen, though nothing was fitted to them."}, "values": {"host_band_gap_eV": 4.82, "stable_charges": null, "transition_levels": [{"charges": "+4/+3", "above_valence_band_eV": 3.72, "below_conduction_band_eV": 1.09}, {"charges": "+3/+2", "above_valence_band_eV": 4.62, "below_conduction_band_eV": 0.19, "doubt": "One of its states may have a widely spread carrier, so it is less sure"}, {"charges": "+2/+1", "above_valence_band_eV": null, "below_conduction_band_eV": null}, {"charges": "+1/0", "above_valence_band_eV": null, "below_conduction_band_eV": null}]}}}, "formation_energy_from_the_elements_in_mid_gap": {"about": "The guest comes from its element at 0 K, and any atom that it replaces returns to its own, so no compound limits their chemical potentials. The Fermi level is in the middle of HSE06's gap, and each method has its own lowest charge there. The elements have r²SCAN's structures and magnetic orders in each method, but for weak moments and moves worth under 0.05 eV, and any change that r²SCAN found in a larger supercell is added in each. Unless it's noted otherwise, the r²SCAN and rev-vdW-DF2 values are VASP's, shifted by our DFT code's difference from it on single points in r²SCAN. The HSE06 value comes from the same code and supercells as its levels, with no dispersion forces. The rev-vdW-DF2 value comes from single points in VASP on r²SCAN's structures and spins, at each charge within 0.5 eV of the lowest in r²SCAN. HSE06's and rev-vdW-DF2's formation energies haven't been checked against measurements. The shift of VASP's values is 0.22 eV upwards.", "r²SCAN": {"program": "VASP, shifted towards our DFT code", "charge": 4, "energy_eV": -6.38}, "HSE06": {"program": "our DFT code", "charge": 4, "energy_eV": -6.46, "by_charge_with_fermi_level_at_valence_band_top_eV": {"+4": -14.62, "+3": -11.33}}, "rev-vdW-DF2": {"program": "VASP, shifted towards our DFT code", "charge": 4, "energy_eV": -5.76}, "agreement": {"on_the_sign": "they agree", "spread_eV": 0.7, "spread_as_percent_of_the_mean_size": 11}}, "explaining_quantities": {"about": "These are for the first supercell, and the charges that came out stable, except those whose energy is only an estimate. Each functional relaxes from the last one's structure, and stops once it's predicted to gain under 8 meV more (16 in r²SCAN, after its first step), so distances may be a few hundredths of an Å off its own minimum, or still the last one's. One k-point can split bonds that should be equal, by as much as 6% for a soft centre in a narrow gap, and so a splitting of that size doesn't show a real distortion. A guest's move off its site may be false too. Orbitals are Kohn–Sham ones at the supercell's one k-point, which misses the band edges, and count from that functional's own valence-band top with no correction for the cell's charge, so they aren't transition levels. The nearest atoms needn't all be bonded.", "host_band_edges_on_r²SCAN's_structure_with_the_mean_potentials_aligned": {"r²SCAN": {"valence_band_top_eV": 0.0, "conduction_band_bottom_eV": 3.01}, "HSE06": {"valence_band_top_eV": -0.7, "conduction_band_bottom_eV": 3.36}}, "host_static_permittivity_in_r²SCAN_principal_values": [17.1, 30.3, 58.0], "r²SCAN": {"moments_and_shares": "within VASP's atomic spheres", "by_charge": {"+4": {"nearest_atoms_Å": {"O": [1.73, 1.76, 1.76, 1.79, 1.86, 1.87]}, "largest_move_of_a_host_atom_Å": 0.4, "the_cell's_moment_μB": 0, "highest_filled_orbital": {"eV": -0.1, "percent_on_the_guest": 0}, "lowest_empty_orbital": {"eV": 3.09, "percent_on_the_guest": 0}}, "+3": {"nearest_atoms_Å": {"O": [1.74, 1.74, 1.77, 1.79, 1.82, 1.91]}, "largest_move_of_a_host_atom_Å": 0.42, "percent_of_the_trapped_carrier_on_the_guest": 1}}}, "HSE06": {"moments_and_shares": "Hirshfeld's and Voronoi's, in our DFT code", "by_charge": {"+4": {"is_settled": false, "nearest_atoms_Å": {"O": [1.76, 1.77, 1.77, 1.78, 1.83, 1.86]}, "largest_move_of_a_host_atom_Å": 0.41, "the_cell's_moment_μB": 0, "highest_filled_orbital": {"eV": -0.15, "percent_on_the_guest": 0}, "lowest_empty_orbital": {"eV": 4.25, "percent_on_the_guest": 0}}, "+3": {"is_settled": false, "nearest_atoms_Å": {"O": [1.74, 1.76, 1.77, 1.79, 1.8, 1.91]}, "largest_move_of_a_host_atom_Å": 0.44, "the_cell's_moment_μB": 1, "moment_on_the_guest_μB": 0.01, "highest_filled_orbital": {"eV": 2.87, "percent_on_the_guest": 1}, "lowest_empty_orbital": {"eV": 4.27, "percent_on_the_guest": 0}}}}, "DD-RSH-CAM": {"moments_and_shares": "Hirshfeld's and Voronoi's, in our DFT code", "by_charge": {"+4": {"is_settled": false, "nearest_atoms_Å": {"O": [1.75, 1.76, 1.77, 1.78, 1.81, 1.85]}, "largest_move_of_a_host_atom_Å": 0.45, "the_cell's_moment_μB": 0, "highest_filled_orbital": {"eV": -0.15, "percent_on_the_guest": 0}, "lowest_empty_orbital": {"eV": 5.03, "percent_on_the_guest": 0}}, "+3": {"is_settled": false, "nearest_atoms_Å": {"O": [1.73, 1.75, 1.76, 1.78, 1.79, 1.9]}, "largest_move_of_a_host_atom_Å": 0.48, "the_cell's_moment_μB": 1, "moment_on_the_guest_μB": 0.01, "highest_filled_orbital": {"eV": 2.86, "percent_on_the_guest": 1}, "lowest_empty_orbital": {"eV": 5.04, "percent_on_the_guest": 0}}, "+2": {"is_settled": false, "nearest_atoms_Å": {"O": [1.72, 1.72, 1.73, 1.73, 1.87, 1.88]}, "largest_move_of_a_host_atom_Å": 0.51, "the_cell's_moment_μB": 0, "highest_filled_orbital": {"eV": 2.89, "percent_on_the_guest": 0}, "lowest_empty_orbital": {"eV": 5.09, "percent_on_the_guest": 0}}}}}, "structure": {"host": {"relaxed_in": "r²SCAN", "relaxed_by": "our DFT code", "cell": {"a": 12.795, "b": 4.893, "c": 5.577, "beta": 104.55}, "sites": [["Nb", "8f", 0.1403, 0.2423, 0.2512], ["O", "4e", 0, 0.1056, 0.25], ["O", "8f", 0.1099, 0.4453, 0.9734], ["O", "8f", 0.2055, 0.07, 0.6279]], "starting_structure": "a measured one from the Crystallography Open Database"}, "defect_in_r²SCAN": {"supercell_vectors_Å": [[6.397, -7.339, 0.03], [-7.823, -2.446, 5.362], [-4.971, -7.339, -5.421]], "the_16_nearest_atoms_from_the_guest_by_charge_Å": {"+4": [["O", -0.21, 0.71, -1.57], ["O", 0.65, -1.52, -0.59], ["O", 1.55, 0.72, 0.4], ["O", -0.9, 1.38, 0.71], ["O", -1.68, -0.8, -0.06], ["O", 0.03, -0.62, 1.76], ["Nb", -1.86, -0.05, 2.17], ["Nb", 1.97, -0.02, 2.21], ["Nb", -1.1, 2.67, -0.7], ["Nb", -1.16, -2.68, -0.7], ["O", 0.73, 3.18, -0.66], ["Nb", -0.35, -0.11, -3.33], ["O", -1.33, -1.65, -2.74], ["O", -2.8, 1.57, -1.31], ["Nb", 2.46, -2.39, -0.61], ["O", 2.82, -1.58, 1.44]], "+3": [["O", -0.22, 0.7, -1.58], ["O", 1.54, 0.72, 0.37], ["O", 0.65, -1.53, -0.6], ["O", -0.92, 1.36, 0.71], ["O", -0.02, -0.66, 1.7], ["O", -1.72, -0.82, -0.09], ["Nb", -1.87, -0.07, 2.15], ["Nb", 1.92, -0.12, 2.23], ["Nb", -1.09, 2.66, -0.71], ["Nb", -1.16, -2.69, -0.71], ["O", 0.74, 3.17, -0.64], ["Nb", -0.34, -0.13, -3.34], ["O", -1.33, -1.67, -2.73], ["O", -2.81, 1.55, -1.31], ["Nb", 2.46, -2.41, -0.6], ["Nb", 2.53, 2.39, -0.61]]}}}, "notes": {"on all the methods": ["Charges from +4 to 0 were calculated, in a supercell of 70 atoms whose images lie 9.7 Å apart. There, at one mean-value k-point, away from Γ, VASP relaxed 50 defect structures with PBEsol, and then, with r²SCAN, the best at each charge that the defect held. A relaxation stops, often at its first step in the second functional, once it is predicted to gain under 4 meV more in the first or 8 meV in the second (16 after its first step), and that gain is counted. One that runs out of steps may have up to 50 meV left. The size correction (after Kumagai and Oba) uses a static permittivity of 17 to 58 by axis. Of the structures in PBEsol, 12 began from random places, at a charge of +4. Where PBEsol left other forms near the best there, the lowest few were relaxed in r²SCAN too. Last, one in PBEsol began from the best structure of a nearby charge. That stage found no clearly lower state that is counted.", "Only its likeliest places and some random ones were calculated, so a lower one may have been missed.", "A guest that takes a host atom's site, and leaves that atom between the others, can count as this defect too, but the search often misses such forms. The values aren't compared with those of the two as separate defects, which may cost less.", "Only the nearest neighbours are listed, so longer bonds may be left out.", "Every value leaves out spin–orbit coupling, which in r²SCAN hardly changes the host's gap.", "The host was relaxed with its symmetry kept. On a coarser k-mesh that both codes took, VASP's gap with the supercell's PAW files differs from our DFT code's in HSE06 by −0.085 eV (−2.1%), and in DD-RSH-CAM by −0.088 eV (−1.8%). The conduction-band bottom is set by our DFT code's gap, so depths below it from VASP's cells would change by as much against VASP's own.", "DD-RSH-CAM's share of exact exchange comes from the electronic permittivity in r²SCAN, and wasn't made self-consistent. Fitted to the screening in the random-phase approximation on r²SCAN's bands, its inverse range is 1.41 Å⁻¹.", "The search can still miss a lower structure. In 91 settled defects of a random sample, twelve further random starting structures at each charge that they held lowered the least energy at some Fermi level by over 0.1 eV in 11, in r²SCAN's first supercell. The median of those falls was 0.4 eV (17% of the gap), and the largest 1.9 eV. Counting unstable charges too, 27 of 424 states fell by over 0.1 eV. This record's values include no such further random structures.", "To scale any error here, 0.1 eV is 2.5% of this crystal's gap in HSE06. The tests and other runs of ours that the methods' notes cite mostly used earlier builds of the programs."], "on r²SCAN": ["Aligned by the mean electrostatic potential, HSE06's valence-band top lies 0.70 eV below r²SCAN's, and its conduction-band bottom 0.35 eV above r²SCAN's, whose gap is 3.01 eV with the supercell's settings. Unless it is said below, a deep level stays put while those edges move, so its depth changes by that edge's shift.", "With r²SCAN, VASP also relaxed the states that are stable or nearly so in a larger supercell, of 168 atoms whose images lie 12.8 Å apart, and corrected them likewise. That changed their energies by +0.32 eV at +4 and +0.05 eV at +3 with the electron trapped. The results include those changes, while the structures are the first cell's. Any other charge takes the change of the nearest one that was repeated without a trapped carrier. Counting from the valence-band top, the first cell alone gave (+4/+3) at 3.44 eV; (+3/+2) not settled; (+2/+1) not settled; (+1/0) not settled. A still larger cell might move (+4/+3) and the formation energy by up to as much again, either way.", "At the level (+4/+3) the electron is localised on a single Nb (one with 6 O neighbours). Its energy is taken from the orbital that it fills, in the distorted cell with that orbital empty, since r²SCAN would spread it out, and moves with the conduction-band bottom from r²SCAN to HSE06. The level (+3/+2) isn't given: a further electron may well be held like the one before it, but this method can't show how deeply. It isn't known whether the defect can turn negative.", "At a charge of +4, it has 6 O at 1.73 to 1.87 Å. At a charge of +3 the defect has the localised electron. 77% of its orbital is on one Nb. The Nb's 6 bonds to O, of 1.94 to 2.08 Å, lengthen by between 0.00 and 0.14 Å.", "From its element at 0 K, whatever else that would form, it costs 2.67 eV less.", "At a charge of +3 the defect can capture a hole from the valence-band top, which frees 3.17 eV. The atoms then move, by 2.1 amu^½ Å in mass-weighted distance, and give 0.75 eV to phonons, so the emission peaks at 2.42 eV. That relaxation includes its change of −0.19 eV from the first supercell to the larger one in r²SCAN, since that cell changed the two charges' energies unequally. Of the first supercell's 0.94 eV, 0.45 eV is the correction for the cell's size, mostly for the ions' polarisation beyond it. The motion and its forces are only those within the cell. By the forces that set off that motion, the phonons' mean energy is 80 meV, and so the Huang–Rhys factor is 9.4. That makes the band 0.57 eV wide at half its height in the cold, and 0.60 eV at 300 K. The two states' parabolas cross 2.0 eV up, which is the classical barrier to capture without light. Any error in HSE06's gap passes into these energies. Stiff modes rule the phonons' mean energy, so the Huang–Rhys factor is a lower bound. The hole is taken from its band's edge, though by this method it first traps itself in this crystal, by 0.42 eV, which would lower the zero-phonon line by as much. In our tests of an earlier version of this method in GaN, emission peaks were 0.15 to 0.9 eV too low, or 4 to 26% of its gap.", "Whether a charge more negative than +2 is stable isn't known, since that turns on an energy that this method can't give.", "These numbers aren't settled, and are only for information. With the Fermi level at the valence-band top, the formation energy came out at −4.75 eV or less at a charge of +2, −0.76 eV or less at +1 and 3.28 eV or less at 0. A bound isn't a run's energy, but that of the next charge with a weakly bound carrier added.", "O₂ is taken as no richer than at 1000 K and 1 bar, and all else is at 0 K. With the Fermi level less than 2.96 eV above the valence-band top its energy is below zero, so it would form until it had pushed the Fermi level back.", "In such a compound of Nb, HSE06's gap may be too wide as well as too narrow, and the levels' depths err with it. The edges' error also passes into the formation energies of charged states, and of those with a shallow or localised carrier.", "The chemical potentials rest on energies at 0 K in r²SCAN, by our DFT code, of the elements, the host and any competing phases, each relaxed within its symmetry and searched for lower magnetic states in small cells. Those phases were picked from lists of known and predicted crystals by earlier calculations and learned potentials' estimates, so one may have been missed. Unmeasured cells that seem to be only the host with a little of the guest weren't counted."], "on HSE06": ["Our DFT code then relaxed the perfect cell and three of the defect's structures in HSE06, on the same lattice. The perfect cell's atoms moved by up to 0.11 Å, which gained 1.05 eV, and the defect's structures were given the same moves beforehand. The valence-band top and the gap of 4.08 eV are HSE06's by our DFT code for the crystal's own cell, whose atoms were relaxed likewise, but on a k-mesh and with its symmetry kept. That widened the gap by 0.02 eV.", "At each structure's end our DFT code searched for a lower electronic state, with the net spin free. The atoms were held in that search, so it can miss a state that is lower only once they have moved. For the states that count it found none more than 0.03 eV lower.", "With r²SCAN, VASP also relaxed the states that are stable or nearly so in a larger supercell, of 168 atoms whose images lie 12.8 Å apart, and corrected them likewise. That changed their energies by +0.32 eV at +4 and +0.05 eV at +3. HSE06 wasn't run in that cell, and its energies at those charges are given the same changes. A still larger cell might move a level by up to as much again, either way. Any other charge takes the change of the nearest one that was repeated without a trapped carrier. Where its own electron is spread and not trapped, that state takes the change of the one without it.", "It isn't known whether the defect can turn negative.", "Counting from the valence-band top, the study from r²SCAN's energies, in HSE06's gap of 4.06 eV on r²SCAN's structure, has (+4/+3) at 3.17 eV; (+3/+2) not settled; (+2/+1) not settled; (+1/0) not settled. That study's energy at a charge of +3 isn't plain r²SCAN's, whose self-interaction tends to spread a carrier. The trapped electron's energy is taken from its orbital, as calculated in the same structure without that carrier. Not all of that study's levels are settled.", "At a charge of +3, with one unpaired electron and 77% of the atoms' spin on one Nb, it has 6 O at 1.74 to 1.91 Å.", "At a charge of +2 it can rearrange, but the best such structure that was found misses being stable by 0.32 eV where it comes nearest: it has 6 O at 1.73 to 1.89 Å.", "The defect's own relaxation in HSE06 gained 0.23 eV at +4, 0.22 eV at +3 and 0.25 eV at +2. With self-interaction taken out, the study in r²SCAN traps an electron 0.89 eV from the conduction-band bottom, at a charge of +3. Methods can differ by half an eV or more on such a carrier, even on one structure.", "That relaxation includes its change of −0.19 eV from the first supercell to the larger one in r²SCAN, since that cell changed the two charges' energies unequally. Of the first supercell's 1.04 eV, 0.41 eV is the correction for the cell's size, mostly for the ions' polarisation beyond it. The motion and its forces are only those within the cell. By the forces that set off that motion, the phonons' mean energy is 83 meV, and so the Huang–Rhys factor is 10. That makes the band 0.62 eV wide at half its height in the cold, and 0.65 eV at 300 K. The two states' parabolas cross 1.8 eV up, which is the classical barrier to capture without light. Any error in HSE06's gap passes into these energies. Stiff modes rule the phonons' mean energy, so the Huang–Rhys factor is a lower bound. This hybrid's light, as it's calculated here, wasn't checked against measurement.", "These further numbers aren't settled. By HSE06's own states, at +4, +3 and +2, (+3/+2) lies 0.16 eV inside the conduction band.", "In such a compound of Nb, HSE06's gap may be too wide as well as too narrow, and the levels' depths err with it."], "on DD-RSH-CAM": ["Our DFT code then relaxed the perfect cell and three of the defect's structures in DD-RSH-CAM, on the same lattice. The perfect cell's atoms moved by up to 0.15 Å, which gained 1.88 eV, and the defect's structures were given the same moves beforehand. The valence-band top and the gap of 4.82 eV are DD-RSH-CAM's by our DFT code for the crystal's own cell, whose atoms were relaxed likewise, but on a k-mesh and with its symmetry kept. That hardly changed the gap. DD-RSH-CAM's share of exact exchange falls from 100% at short range to 18% at long range, which is the inverse of the crystal's electronic permittivity, and is half way between at 0.3 Å. Where a band edge is made of d levels whose shell isn't full, DD-RSH-CAM's gap can be far too wide: by 1 to 3 eV in the monoxides from MnO to NiO (Liu et al., 2020, J. Phys.: Condens. Matter 32, 015502). In our tests it is 0.7 eV too wide in TiO₂, whose shell is empty, and in LiCoO₂, whose cobalt has no moment, it is 6.5 eV where HSE06 gives 4.2.", "A carrier that is widely spread in r²SCAN isn't shown to be localised in the hybrid. Such an electron's level is less sure.", "At each structure's end our DFT code searched for a lower electronic state, with the net spin free. The atoms were held in that search, so it can miss a state that is lower only once they have moved. For the states that count it found none more than 0.03 eV lower.", "With r²SCAN, VASP also relaxed the states that are stable or nearly so in a larger supercell, of 168 atoms whose images lie 12.8 Å apart, and corrected them likewise. That changed their energies by +0.32 eV at +4 and +0.05 eV at +3. DD-RSH-CAM wasn't run in that cell, and its energies at those charges are given the same changes. A still larger cell might move a level by up to as much again, either way. Any other charge takes the change of the nearest one that was repeated without a trapped carrier. Where its own electron is spread and not trapped, that state takes the change of the one without it.", "It isn't known whether the defect can turn negative.", "Counting from the valence-band top, the study from r²SCAN's energies, in HSE06's gap of 4.1 eV, has (+4/+3) at 3.17 eV; (+3/+2) not settled; (+2/+1) not settled; (+1/0) not settled. That puts (+4/+3) 0.89 eV below HSE06's conduction-band bottom. That study's energy at a charge of +3 isn't plain r²SCAN's, whose self-interaction tends to spread a carrier. The trapped electron's energy is taken from its orbital, as calculated in the same structure without that carrier. Not all of that study's levels are settled.", "At a charge of +2, it has 6 O at 1.72 to 1.88 Å. At a charge of +3, with one unpaired electron and 78% of the atoms' spin on one Nb, it has 6 O at 1.73 to 1.90 Å. At a charge of +4, it has 6 O at 1.75 to 1.85 Å.", "The defect's own relaxation in DD-RSH-CAM gained 0.45 eV at +4, 0.45 eV at +3 and 0.36 eV at +2. With self-interaction taken out, the study in r²SCAN traps an electron 0.89 eV from the conduction-band bottom, at a charge of +3. Methods can differ by half an eV or more on such a carrier, even on one structure.", "That relaxation includes its change of −0.19 eV from the first supercell to the larger one in r²SCAN, since that cell changed the two charges' energies unequally. Of the first supercell's 1.13 eV, 0.42 eV is the correction for the cell's size, mostly for the ions' polarisation beyond it. The motion and its forces are only those within the cell. By the forces that set off that motion, the phonons' mean energy is 84 meV, and so the Huang–Rhys factor is 11. That makes the band 0.66 eV wide at half its height in the cold, and 0.69 eV at 300 K. The two states' parabolas cross 2.1 eV up, which is the classical barrier to capture without light. Any error in DD-RSH-CAM's gap passes into these energies. Stiff modes rule the phonons' mean energy, so the Huang–Rhys factor is a lower bound. This hybrid's light, as it's calculated here, wasn't checked against measurement."]}, "run_times": ["HSE06 single point, with a search for lower states, in our DFT code, 2 runs (70 to 71 atoms): 88 to 276 s each on 8 vCPUs (AMD EPYC).", "HSE06 relaxation, with a search for lower states, in our DFT code, 4 runs (70 to 71 atoms): 216 to 3,545 s each on 8 vCPUs (AMD EPYC, Intel Xeon).", "HSE06 band edges of the host in our DFT code (14 atoms): 23 s on 16 vCPUs (AMD EPYC).", "HSE06 relaxation of the host's own cell in our DFT code (14 atoms): 71 s on 8 vCPUs (AMD EPYC).", "HSE06 band edges of the host in our DFT code (14 atoms): 105 s on 8 vCPUs (Intel Xeon).", "DD-RSH-CAM single point, with a search for lower states, in our DFT code, 2 runs (70 to 71 atoms): 458 to 468 s each on 8 vCPUs (AMD EPYC).", "DD-RSH-CAM relaxation, with a search for lower states, in our DFT code, 4 runs (70 to 71 atoms): 336 to 2,716 s each on 8 vCPUs (AMD EPYC, Intel Xeon).", "DD-RSH-CAM band edges of the host in our DFT code (14 atoms): 26 s on 16 vCPUs (AMD EPYC).", "DD-RSH-CAM relaxation of the host's own cell in our DFT code (14 atoms): 243 s on 8 vCPUs (Intel Xeon).", "DD-RSH-CAM band edges of the host in our DFT code (14 atoms): 176 s on 8 vCPUs (Intel Xeon).", "HSE06 single point of a reference in our DFT code (2 atoms): 11 s on 8 vCPUs (AMD EPYC).", "r²SCAN single point, with a search for lower states, in our DFT code, 3 runs (70 to 71 atoms): 42 to 86 s each on 8 vCPUs (AMD EPYC, Intel Xeon).", "r²SCAN single point of a reference in our DFT code (2 atoms): 3 s on 8 vCPUs (AMD EPYC)."]}